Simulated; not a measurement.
{"formula": "CrW3(PO4)6", "space_group": "P1", "property": "surface energy and band edges", "of": {"face": "(1 -1 1)", "terminations": ["2 O, with 2 O at 1.05 Å and 2 P at 1.23 Å beneath it as cut", "O, with O at 0.18 Å and O at 1.10 Å beneath it as cut"]}, "method": {"name": "r²SCAN+U (U = 1 eV on Cr and 3 eV on W) on a slab", "program": "dft"}, "notes": ["The cut parts a slightly buckled plane of atoms, and a face that ends in the whole plane can have very different values.", "The cut breaks 4.0 W–O (1.89 to 1.96 Å) and 1.3 Cr–O (1.98 Å) bonds per nm², for the two new faces together.", "The slab's two sides differ, so its energy and stress are their means, and any pair of numbers is in the order of the terminations.", "In the slab, the orbitals that have a U started from the crystal's own filling. The free atoms were slightly shaken. The outer ions' other fillings weren't searched, and one may lie lower.", "The slab is bare and stoichiometric. A learned potential (PET-OMat) chose its cut and starting positions, from which r²SCAN+U relaxed it, with its middle held.", "The values leave out spin–orbit coupling.", "The remaining notes are on the crystal's structure and ground state.", "The gap in r²SCAN+U may be too narrow, but a U on Mo or W can also open a gap in a crystal that is really a metal.", "The magnetic orders were compared without spin–orbit coupling, which is strong on W, and can change which is lowest.", "r²SCAN+U can choose the wrong magnetic order, or give one to a crystal that really has none.", "With a U, an order of the d orbitals can distort a crystal far more than it really does."], "caution": "Some of these results are doubtful; see the notes after them.", "structure": {"cell": {"a": 8.52, "b": 8.533, "c": 8.801, "alpha": 118.65, "beta": 90.06, "gamma": 119.77}, "sites": [["Cr", "1a", 0, 0, 0], ["W", "1a", 0.2103, 0.4232, 0.6429], ["W", "1a", 0.5, 0.9943, 0.4913], ["W", "1a", 0.7097, 0.4153, 0.1318], ["P", "1a", 0.1105, 0.4858, 0.3058], ["P", "1a", 0.3132, 0.2016, 0.8145], ["P", "1a", 0.3817, 0.2027, 0.3092], ["P", "1a", 0.6095, 0.9272, 0.8234], ["P", "1a", 0.8245, 0.9279, 0.3133], ["P", "1a", 0.8854, 0.4957, 0.8136], ["O", "1a", 0.0776, 0.5221, 0.7887], ["O", "1a", 0.1158, 0.3121, 0.1468], ["O", "1a", 0.139, 0.4957, 0.482], ["O", "1a", 0.1559, 0.0403, 0.8404], ["O", "1a", 0.2063, 0.0401, 0.148], ["O", "1a", 0.2618, 0.7043, 0.3382], ["O", "1a", 0.2823, 0.3613, 0.8091], ["O", "1a", 0.3454, 0.3297, 0.486], ["O", "1a", 0.3513, 0.0865, 0.6384], ["O", "1a", 0.4457, 0.0781, 0.3436], ["O", "1a", 0.4509, 0.7095, 0.7894], ["O", "1a", 0.5037, 0.3524, 0.9763], ["O", "1a", 0.5515, 0.3752, 0.2939], ["O", "1a", 0.5572, 0.9273, 0.6521], ["O", "1a", 0.5962, 0.0983, 0.9869], ["O", "1a", 0.6295, 0.8829, 0.3362], ["O", "1a", 0.7349, 0.2897, 0.6324], ["O", "1a", 0.7999, 0.9624, 0.845], ["O", "1a", 0.82, 0.7292, 0.2729], ["O", "1a", 0.8491, 0.9675, 0.1635], ["O", "1a", 0.8594, 0.4508, 0.9636], ["O", "1a", 0.8855, 0.6847, 0.8494], ["O", "1a", 0.9148, 0.4582, 0.2689], ["O", "1a", 0.9809, 0.1212, 0.4985]], "relaxed_in": "r²SCAN+U (U = 1 eV on Cr and 3 eV on W)", "starting_structure": "a calculated one from the Materials Project", "slab": {"atoms": 136, "thickness_A": 12.2, "surface_cell": {"a": 8.56, "b": 17.69, "gamma": 89.5}}}, "values": {"mean_surface_energy_J_per_m2": null, "ionisation_energy_eV": null, "electron_affinity_eV": null}, "ground_state": {"method": "r²SCAN+U", "program": "dft", "energy_above_hull_meV_per_atom": 4, "magnetic_order": "ferrimagnetic", "kind_of_order_is_decided_in_this_method": false}, "notes_on_the_results": {"notes": ["Those differ slightly, which adds to the error of any difference between the runs, and can by itself fail a check.", "The slab, or the cell that it's set against, may not have kept the crystal's state of spins and orbitals. So its figures are unreliable, and none is given as a value.", "The remaining notes are on the crystal's structure and ground state.", "The crystal's relaxation began in space group R3 with 34 atoms in the primitive cell, and didn't keep that symmetry.", "The magnetic order is undecided, since the lowest states are too close to rank with confidence."], "on_the_method": {"known_error": "None applies, since it gives no value."}}, "run_times": {"this_property": ["The learned potential PET-OMat, first guess at the structure, which DFT may not use (68 atoms): 19 s on 4 vCPUs (Intel Xeon).", "The learned potential PET-OMat, screening and relaxations of candidate slabs, 9 runs: from 11 s (at most 96 atoms) to 17 min (at most 200 atoms, 6 faces) on 16 vCPUs (AMD EPYC), summing to 52 min.", "r²SCAN+U single point, 17 runs (spin-polarised): from 49 s (68 atoms, 18 k-points) to 39 min (204 atoms, 6 k-points, cell with vacuum) on 16 vCPUs (Intel Xeon), summing to 3.9 h.", "r²SCAN+U single point, 11 runs (spin-polarised): from 4.0 min (68 atoms, 252 k-points) to 1.7 h (204 atoms, 28 k-points, cell with vacuum) on 32 vCPUs, summing to 7.5 h.", "r²SCAN+U relaxation in a fixed cell, 6 runs (spin-polarised): from 4.9 min (68 atoms, 24 k-points, 8 steps) to 15 min (68 atoms, 25 k-points, cell with vacuum, 7 steps) on 16 vCPUs (Intel Xeon), summing to 60 min.", "r²SCAN+U relaxation in a fixed cell, 2 runs (spin-polarised): 23 min (68 atoms, 245 k-points, 10 steps) and 54 min (136 atoms, 25 k-points, cell with vacuum, 17 steps) on 32 vCPUs (Intel Xeon).", "r²SCAN+U single point, out of memory (204 atoms, 28 k-points, spin-polarised, cell with vacuum): 1.8 min on 32 vCPUs (Intel Xeon).", "r²SCAN+U single point (136 atoms, 9 k-points, spin-polarised, cell with vacuum): 59 min on 32 vCPUs (Intel Xeon).", "r²SCAN+U single point with band energies (136 atoms, 49 k-points, bands at 20 k-points, spin-polarised, cell with vacuum): 18 min on 32 vCPUs (Intel Xeon).", "r²SCAN+U single point with band energies (34 atoms, 3×3×3 k-mesh, bands at 1 k-point, spin-polarised): 43 s on 16 vCPUs (Intel Xeon).", "HSE06 single point with band energies, 2 runs (34 atoms, 3×3×3 k-mesh, bands at 2 k-points, spin-polarised): 2.2 to 3.3 min each on 32 vCPUs (Intel Xeon).", "PBEsol+U single point, 2 runs (34 atoms, 8 k-points, spin-polarised): 26 to 28 s each on 4 vCPUs (Intel Xeon 6975P-C).", "PBEsol+U search for the lowest filling of the orbitals (34 atoms, 8 k-points, spin-polarised, light settings): 34 s on 16 vCPUs (AMD EPYC).", "HSE06 single point, unfinished (68 atoms, 9 k-points, spin-polarised, cell with vacuum): 20 h on 16 vCPUs (Intel Xeon).", "Together these used 737 vCPU-hours.", "These runs were for 8 cuts of its faces together."]}}